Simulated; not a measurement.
{"formula": "AgAlS2", "space_group": "I-42d", "property": "point defect", "of": {"defect": "interstitial Al"}, "method": {"name": "HSE06 supercell at one k-point, with the atoms held where r²SCAN left them after a search in PBEsol, and corrected for its size", "program": "VASP 6.6.1, with our DFT code for the band gap and the permittivities, and pydefect 0.10.1 for the correction", "known_error": "This sort of defect wasn't checked systematically, but donors' levels deeper than 0.1 eV were 0.3 eV from measured ones on average, and anion vacancies' 0.5 eV."}, "notes": ["Charges from +3 to −3 were calculated, in a supercell of 48 atoms whose images lie 10.4 Å apart. There, at one mean-value k-point, away from Γ, VASP relaxed 38 defect structures with PBEsol, and then, with r²SCAN, the best at each charge that the defect held. A relaxation stops, often at its first step in the second functional, once it is predicted to gain under 4 meV more in the first or 8 meV in the second, and that gain is counted. One that runs out of steps may have up to 50 meV left. The size correction (after Kumagai and Oba) uses a static permittivity of 7.5 to 7.7 by axis.", "Only its likeliest places were calculated, so a lower one may have been missed. Only the nearest neighbours are listed, so longer bonds may be left out.", "Each charge's spin was chosen in PBEsol, at a k-point that splits degenerate levels, so a higher one may be the true one.", "The remaining notes are on the crystal's structure and ground state.", "r²SCAN puts Cu's and Ag's filled d levels too high, so such a compound's gap is typically 0.6 to 1.1 eV too narrow, and can close."], "caution": "Some of these results are doubtful; see the notes after them.", "structure": {"cell": {"a": 5.732, "c": 10.34}, "sites": [["Ag", "4a", 0, 0, 0], ["Al", "4b", 0, 0, 0.5], ["S", "8d", 0.2953, 0.25, 0.125]], "relaxed_in": "r²SCAN", "starting_structure": "a measured one from the Crystallography Open Database"}, "values": {"host_band_gap_eV": 3.15, "stable_charges": [3, 1, -1], "further_charges_may_be_stable": true, "transition_levels": [{"charges": "+3/+1", "above_valence_band_eV": 1.64, "below_conduction_band_eV": 1.51}, {"charges": "+1/-1", "above_valence_band_eV": 2.62, "below_conduction_band_eV": 0.54}]}, "ground_state": {"method": "r²SCAN", "program": "our DFT code", "energy_above_hull_meV_per_atom": 0, "magnetic_order": "none"}, "notes_on_the_results": {"notes": ["VASP then ran HSE06 on eight of the defect's structures and on the perfect cell, with the atoms held. Those are the states that were stable in r²SCAN or might become so, and the hybrid hasn't tested any other charge. The valence-band top is the perfect cell's highest level, moved by r²SCAN's step from its k-point to the true top, and the gap of 3.2 eV is HSE06's by our DFT code.", "As the Fermi level rises through the gap, the defect's charge goes from +3 to +1, then −1. (+3/+1) lies 1.64 eV above the valence-band top and 1.51 eV below the conduction-band bottom. It takes more than one electron at once, but there the charge +2 lies 0.05 eV higher, so near that a negative U isn't shown. (+1/−1) lies 2.62 eV above the valence-band top and 0.54 eV below the conduction-band bottom. It takes more than one electron at once, but there the charge 0 lies 0.03 eV higher, so near that a negative U isn't shown.", "At a charge of +3, it has 4 S at 2.31 Å, and one Ag atom has moved 4.0 Å away from it. At a charge of +1, it has 2 S at 2.35 to 2.41 Å, 2 Ag at 2.70 Å and 1 Al at 2.81 Å, and one Ag atom has moved 1.4 Å away from it. At a charge of −1, it has 2 S at 2.31 to 2.47 Å and 2 Ag at 2.41 to 2.46 Å, and one Ag atom has moved 1.6 Å away from it.", "Where this defect's charge is +3, an atom has left its site, or a carrier lies some way off, so the defect has no clear centre. The size correction's point charge is then put at whichever of several places, among the defect's parts, makes the correction largest. One point charge describes so extended a defect only roughly, so that energy and its levels are less sure.", "At a charge of −3 at least one starting structure didn't settle, or rearranged the whole cell, and is left out. At charges of −1, −2 and −3, besides the usual starting structures, three of the structures began with this Al in the void that it takes at a charge of +1. In PBEsol and r²SCAN together, no such starting structure gave a clearly lower state that holds its charge. At −3, r²SCAN relaxed more than one structure, and the first was kept unless another lay over 0.05 eV lower, both with and without the size correction. At charges of +3, +1, −1 and −3, 13 of the structures began with this Al exchanged with a nearby Ag. Low-lying results were relaxed at neighbouring charges too. At least one of those runs didn't settle, or rearranged the whole cell, and is left out. The promising ones were relaxed with r²SCAN too, and were to count only where they lay over 0.05 eV below the best other structure. In VASP's runs with r²SCAN, those led to a lower structure than the rest of the search did, by 0.55 eV at +3. At +2, +1 and 0 the hybrid was run both on the best of those structures and on the best other one, and took the lower by its own energies. At +3 this Al has taken the place of one Ag, and lies 0.02 Å from that site. So the defect is there really Al on Ag's site, with an interstitial Ag 3.99 Å away. At +3 that Ag has 4 S at 2.60 to 2.77 Å, 2 Ag at 2.71 to 2.81 Å and 1 Al at 2.80 Å. No barrier between the forms was calculated, so a higher one may persist, with other levels. Not every stable charge has that form, and a level between two forms holds only in equilibrium, since the atoms have to change places. At +1 two structures with this Al sharing Ag's site are about equally low, so which of them the defect takes is uncertain. At 0 two structures with this Al sharing Ag's site are about equally low, so which of them the defect takes is uncertain. Once this Al has the site of one Ag, and that atom lies about 4.2 Å away or more, the two are taken as separate defects, and aren't counted here. Those may together cost less.", "HSE06 often makes so wide a gap too narrow, by a few tenths of an eV or, in the widest, by over 2 eV, so levels may lie further from one edge or both than is given, and one just inside the true gap may be missed."]}, "run_times": {"this_property": ["Our DFT code, r²SCAN single point (8 atoms, 75 k-points): 3 s on 4 vCPUs (AMD EPYC).", "Our DFT code, HSE06 single point with band energies (8 atoms, 75 k-points, bands at 2 k-points): 19 s on 16 vCPUs (AMD EPYC).", "Our DFT code, r²SCAN single point with band energies (8 atoms, 5×5×5 k-mesh, bands at 4 k-points): 4 s on 4 vCPUs (AMD EPYC).", "Our DFT code, r²SCAN DFPT Γ-point phonons, permittivity and Born charges with their ground state (8 atoms, 5×5×5 k-mesh, 5×5×5 k-mesh for the density and further k-points of its own for the field's response): 40 s on 16 vCPUs (Intel Xeon).", "pydefect, finite-size charge corrections, 53 runs: 1 to 5 s each on 4 vCPUs, summing to 2.6 min.", "Its runs, timed or not, include those on the perfect crystal, and the semilocal search for the defect's structures."]}}